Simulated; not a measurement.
{"formula": "PbIn2NpBr8", "space_group": "P2/m", "property": "magnetic ground state among collinear orders", "method": {"name": "r²SCAN+rVV10", "program": "dft", "known_error": "On compounds of Ce, Yb and the actinides in our tests, it told rightly whether a magnet has a net moment or is an antiferromagnet in 29 of 41, and gave moments to 30 of 43 that have no magnetic order."}, "notes": ["The moments are spins alone, and a site's is that within a sphere whose radius is about 0.4 of its atom's shortest bond.", "A label such as Br2 counts that element's sites, in the structure's order.", "The values with spin–orbit coupling rest on a further run, with no atom moved and the spins started along c. All the others leave it out. A small change in an actinide's spin doesn't show that the coupling matters little.", "A partly filled 5f shell has several states in r²SCAN, and a calculation can end in one that is up to 0.1 eV per atom above the lowest, with another gap and another ranking of the magnetic orders.", "The moments on neptunium are the spins alone, without the orbital moment, which opposes the spin and is usually as large or larger. The real moments on neptunium, and their order, may be quite different, or they may vanish.", "r²SCAN puts the filled 5f levels of neptunium too high and the empty ones too low, so the real gap may be much wider than r²SCAN's, as it was by 1.5 to 2 eV in our tests of three dioxides."], "caution": "Some of these results are doubtful; see the notes after them.", "values": {"magnetic_order": "antiferromagnetic", "kind_of_order_is_decided_in_this_method": true, "net_moment_μB_per_formula_unit": 0.0, "site_moments_μB": {"Np": [3.04, -3.04], "Br2": [0.04, -0.04]}, "with_spin_orbit": {"sizes_of_spin_moments_μB": {"Np": 2.87}}, "without_it_on_the_same_k_points": {"sizes_of_spin_moments_μB": {"Np": 3.04}}, "list_of_orders": [{"order": "spins opposed in all of the Np–Np pairs at 6.80 Å, none at 7.49 Å and none at 8.72 Å", "energy_meV_per_magnetic_atom": -2.7}, {"order": "spins opposed in all of the Np–Np pairs at 6.80 Å, none at 7.49 Å and all at 8.72 Å", "energy_meV_per_magnetic_atom": -2.5}, {"order": "spins opposed in all of the Np–Np pairs at 6.80 Å, all at 7.49 Å and all at 8.72 Å", "energy_meV_per_magnetic_atom": -2.2}, {"order": "spins opposed in all of the Np–Np pairs at 6.80 Å, all at 7.49 Å and none at 8.72 Å", "energy_meV_per_magnetic_atom": -2.2}, {"order": "the ground state's order (spins opposed in none of the Np–Np pairs at 6.80 Å, all at 7.49 Å and none at 8.72 Å)", "energy_meV_per_magnetic_atom": -1.5}, {"order": "parallel spins", "energy_meV_per_magnetic_atom": 0}]}, "structure": {"cell": {"a": 6.829, "b": 8.719, "c": 7.455, "beta": 90.76}, "sites": [["Pb", "1a", 0, 0, 0], ["In", "2l", 0.5, 0.2492, 0.5], ["Np", "1b", 0, 0.5, 0], ["Br", "2m", 0.2454, 0, 0.3363], ["Br", "2n", 0.1959, 0.5, 0.3189], ["Br", "4o", 0.2488, 0.2686, 0.8723]], "relaxed_in": "r²SCAN+rVV10", "starting_structure": "a calculated one from the Alexandria database"}, "ground_state": {"method": "r²SCAN+rVV10", "program": "dft", "energy_above_hull_meV_per_atom": 129}, "notes_on_the_results": {"notes": ["By their coarse meshes of k-points, the list's energies can be several meV off.", "Spins are parallel out to 6.83 Å, and opposed in all of the Np–Np pairs at 7.45 Å and in none at 8.72 Å. The spins form alternating (001) layers, 7.5 Å apart. With its spins parallel, the net moment is 3.00 μB per formula unit, which counts the spin outside the spheres too.", "This is the lowest state found from eight collinear starts. The list's distances and energies, per Np, are from rougher runs with fewer k-points, on the structure relaxed from parallel spins. With the two compared states relaxed and with the full k-points, this state lies 2.4 meV per Np below parallel spins. The order that is lowest in the list has no final run to set against this one, so the pattern of the opposed spins is in doubt. The list leaves out further states, from −1.9 up."]}}